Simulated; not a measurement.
{"title": "HF splitting its H–F bond, from starts over In and O, on hydroxylated bixbyite In₂O₃(111), with 3.4 bridging OH per nm²", "sort": "an etchant's dissociation", "process": "chemical etching, by neutral molecules or atoms in a vacuum, with no ions, light or solvent", "equation": "the surface + HF(g) → F (on 1 In) + H (on 1 O)", "notation": "A star marks an atom that is bound to the rest of the solid, a dot a dangling bond, and (g) one molecule or atom in the gas.", "surface": "hydroxylated bixbyite In₂O₃(111), with 3.4 bridging OH per nm².", "molecules": ["HF, hydrogen fluoride"], "series": [{"series": "A molecule parts over two of the surface's atoms (the proton's relay: none; the surface: hydroxylated bixbyite In₂O₃(111), with 3.4 bridging OH per nm²; the atoms to which its halves are drawn: In and O)", "what_changes": "the etchant", "here": "HF"}, {"series": "A molecule parts over two of the surface's atoms (the etchant: HF; the proton's relay: none; the atoms to which its halves are drawn: a cation and O)", "what_changes": "the surface and its site", "here": "hydroxylated bixbyite In₂O₃(111), with 3.4 bridging OH per nm²; In and O"}], "method": {"slab": "The slab was cut from the bulk crystal, with 3 trilayers, of which the lowest is held. Water was split on it, at places that were sought with the learned potential PET-MAD and ranked in r²SCAN+rVV10. Its back has the same ending, which is held too. For this record DFT relaxed all but the 49 held atoms of the slab's 138 (In₄₈H₁₂O₇₈), in a periodic cell of 14.32 by 14.32 Å at 120° (1.78 nm²) that is 25 Å high. The cell's sides and the held atoms' places were set beforehand, with our DFT code, another plane-wave PAW code.", "dft": "Plane-wave PAW DFT in VASP 6.6.1, with a cutoff of 500 eV, the Γ point alone, Gaussian smearing of 0.01 eV and a dipole correction. Each gas is one molecule in a box, at the same cutoff. The PAW datasets are VASP's F_GW_new, H_GW, In_d and O_GW_new, whose projectors are applied in real space on slabs. Structures were converged on r²SCAN+rVV10's own forces, to 0.03 eV/Å unless a doubt says otherwise, by our optimiser, in which a learned potential only chooses the next point. Each energy is then a single point from a fresh start, with its total moment held at a whole number. Where a closed shell on a slab had orbitals that polarise easily, or a narrow gap, a start with opposed moments was tried too, and a triplet if that won, if the gap was narrow or, in r²SCAN+rVV10, if one atom had filled and empty levels close together. A molecule with a small gap was tried at other total moments. Other methods began from r²SCAN+rVV10's moments, and on a slab kept an open shell's total. The lowest state is given, and that search can miss a lower one. The values in HSE06-D3(BJ), rev-vdW-DF2 and RPBE are such single points on r²SCAN+rVV10's structures, and not those methods' own minima or saddles. RPBE has no dispersion term, so can put a state that dispersion binds, as it does a large adsorbed molecule, far too high. Short launches in RPBE start each run, seed its spins, and print the charges of r²SCAN+rVV10's orbitals, which they then hold still. Their energies and forces, of which VASP can warn, aren't used. HSE06's exact exchange is on VASP's coarser grid (PRECFOCK = Fast), which by an estimate puts about 1% of such cases off by 0.02 to 0.05 eV, or over 10% of a small value.", "search": "Paths were searched with the potential PET-MAD (PET-MAD-S 1.6, learned from r²SCAN without spin), with D3(BJ) added. From 5 choices of reacting atoms it relaxed 163 poses with the bonds half made, tried to climb from 15 of them to saddles, and drove the bonds from 16 other starts, and found 19 paths, repeats included. The choices were of these sorts: over two bonded atoms; over two atoms that aren't bonded. One of the lowest paths was then tried in DFT. A lower path, or another reaction altogether, may exist. Any barrier between the gas and the path's start wasn't searched for in DFT. Beside those counts, a second search from 27 new starts, with another learned potential, offered DFT two further paths.", "zero_point_terms": "They are harmonic, from the vibrations of 10 atoms at and around the reacting bonds, with all the others held. DFT's are from central differences of 0.03 Å, which soften the turning of an X–H, so that a free H₂'s or HF's reads up to about 200i cm⁻¹. "}, "known_errors": ["This sort of step hasn't been checked against measurements. Where 17 saddles from the same search were set against experiments, mostly for small molecules on silicon and metals, r²SCAN+rVV10's energy from the gas was off by 0.38 eV on average (70% of their mean size), and too low in 16. These checks, and any counts of repeated searches, are from calculations in our DFT code, another code. The quickest 26 of 28 steps that were searched afresh in both codes had the same sort of outcome, though in one a search found only a part of the path. Their r²SCAN+rVV10 barriers and other energies differed by a mean 0.018 eV (under 2%), and by at most 0.05 eV but for two reaction energies (0.13 and 0.28 eV), whose searches probably found different products. The other 2 weren't compared.", "In a random 44 steps with a whole barrier, a harder search from another seed moved that by a mean 0.04 eV (3%), and lowered no highest saddle by over 0.05 eV, but in two it found only a barrier 0.3 or 0.5 eV (5 or 48%) higher. Of eight with a partial or stray path, it lowered one by 1.05 eV (75% of those barriers' mean). Of 11 with no barrier, it gave a saddle in one. ", "Energies are electronic ones, extrapolated to no smearing, with no zero-point, thermal or entropy terms and no spin–orbit coupling. They hold for this slab and coverage, and the slab's size wasn't varied for this case."], "reacting_bonds": {"mechanism_searched": "The molecule's F is drawn towards In, but may end elsewhere. Its H is drawn towards O, but may end elsewhere.", "site_and_mechanism": "over two bonded atoms", "bonds_to_break": ["F139–H140"], "pairs_that_the_search_drew_together": ["In102–F139", "O118–H140"]}, "outcome": "No barrier was found along this path. DFT followed it downhill to the reacted state. It starts 0.41 eV below the reactants apart, with the gas's nearest atom 2.2 Å from one of the surface's. The gas can also stay whole, as the adsorbed complex, and the barrier from that is unknown.", "values": [{"quantity": "barrier from the path's start to its end", "definition": "No saddle was found, in r²SCAN+rVV10. The other methods didn't test that.", "eV": {"r²SCAN+rVV10": 0.0}}, {"quantity": "adsorption energy", "definition": "The energy of the adsorbed complex less that of the reactants apart. It's negative where the gas binds, before it reacts. Only places near the reacting sites were searched.", "eV": {"r²SCAN+rVV10": -1.05, "HSE06-D3(BJ)": -0.97, "rev-vdW-DF2": -0.95, "RPBE": -0.62}, "agreement": "The slab's 3 methods with dispersion agree on the sign, and span 0.10 eV, or 10% of r²SCAN+rVV10's value. RPBE, without dispersion, has the same sign as r²SCAN+rVV10.", "zero_point_term_to_add_eV": {"r²SCAN+rVV10": 0.03}}, {"quantity": "reaction energy", "definition": "The energy of the path's end less that of the reactants apart. It's negative where the step releases energy. The product is the minimum in which this path ends, and may not be the lowest.", "eV": {"r²SCAN+rVV10": -1.55, "HSE06-D3(BJ)": -1.47, "rev-vdW-DF2": -1.29, "RPBE": -0.89}, "agreement": "The slab's 3 methods with dispersion agree on the sign, and span 0.26 eV, or 17% of r²SCAN+rVV10's value. RPBE, without dispersion, has the same sign as r²SCAN+rVV10.", "zero_point_term_to_add_eV": {"r²SCAN+rVV10": 0.11}}], "notes": ["A separate search over sites and conformers found no product of this equation alone that lies more than 0.05 eV below this path's."], "states": {"about": "All of these are r²SCAN+rVV10's, unless a key names another method. An atom's number is its place in the cell, and a bonded neighbour is any atom within about 1.3 times the sum of the covalent radii, which at a saddle can be a mere contact. Energies count from the surface before the step, with any arriving gas far away. Stiff vibrations are the harmonic ones above 1300 cm⁻¹, of the atoms around the reacting bonds alone. A slab's gap and edges are those of the whole thin slab at its k-points, surface states and underside included, so they aren't the material's own. Where a molecule has no bound empty level, its LUMO is a state of its box. The dipole is the whole cell's, and is positive where its positive end is on top. Bader's charges are from VASP's smooth valence density, in basins that critic2 found, and in tests lay up to 0.23 e from those of our DFT code (about 6% of Si's, and 10% of H's). ", "in_order": [{"state": "the surface before the step", "is": "a minimum", "bonded_neighbours_Å": {"In102": "O100 2.07, O118 2.10, O78 2.20, O99 2.21, O98 2.23", "O118": "In102 2.10, In106 2.14, In109 2.16"}, "bader_charges_e": {"In102": 1.87, "O118": -1.22}, "gap_eV": {"r²SCAN+rVV10": 1.73, "HSE06-D3(BJ)": 2.7}, "band_edges_from_the_vacuum_eV": {"r²SCAN+rVV10": {"highest_filled": -5.78, "lowest_empty": -4.04}, "HSE06-D3(BJ)": {"highest_filled": -6.47, "lowest_empty": -3.77}}, "dipole_e_Å": -0.02}, {"state": "the arriving gas", "is": "a molecule of HF", "lengths_Å": {"F139–H140": 0.92}, "stiff_vibrations_per_cm": [4055], "bonded_neighbours_Å": {"F139": "H140 0.92", "H140": "F139 0.92"}, "bader_charges_e": {"F139": -0.77, "H140": 0.77}, "homo_lumo_gap_eV": {"r²SCAN+rVV10": 9.72, "HSE06-D3(BJ)": 10.73}}, {"state": "the adsorbed complex", "is": "a minimum off the path, the lowest that was found with the gas whole, which may lie at another site", "energy_eV": -1.05, "lengths_Å": {"F139–H140": 1.07, "H140–O125": 1.32, "H140–In105": 2.69}, "stiff_vibrations_per_cm": [1594], "bonded_neighbours_Å": {"In105": "O119 2.13, O81 2.19, O125 2.19, O96 2.23, O90 2.25, O128 2.35", "O125": "In112 2.18, In105 2.19, In116 2.24", "F139": "H140 1.07", "H140": "F139 1.07"}, "bader_charges_e": {"In105": 1.92, "O125": -1.27, "F139": -0.81, "H140": 0.7, "sum over the atoms from the gas": -0.11}, "gap_eV": {"r²SCAN+rVV10": 1.74, "HSE06-D3(BJ)": 2.71}, "dipole_e_Å": -0.42}, {"state": "the path's start", "is": "no minimum, but the point from which DFT's free relaxation began, as the potential's search placed it", "energy_eV": -0.41, "lengths_Å": {"F139–H140": 0.93, "In102–F139": 4.14, "O118–H140": 2.24}}, {"state": "the path's end", "is": "a minimum", "energy_eV": -1.55, "lengths_Å": {"F139–H140": 1.95, "In102–F139": 2.07, "O118–H140": 0.98}, "stiff_vibrations_per_cm": [3579], "bonded_neighbours_Å": {"In102": "F139 2.07, O100 2.08, O99 2.19, O98 2.23, O78 2.23, O118 2.35", "O118": "H140 0.98, In109 2.20, In106 2.22, In102 2.35", "F139": "In102 2.07", "H140": "O118 0.98"}, "bader_charges_e": {"In102": 1.96, "O118": -1.31, "F139": -0.79, "H140": 0.67, "sum over the atoms from the gas": -0.12}, "gap_eV": {"r²SCAN+rVV10": 1.7, "HSE06-D3(BJ)": 2.67}, "dipole_e_Å": -0.34}]}, "structures": {"about": "Positions in Å of the reacting groups and the atoms that hold them, with the vacuum along +z. The minima and saddles are r²SCAN+rVV10's. The slab is periodic in its plane, so two bonded atoms may be printed a cell apart.", "the path's start": "O78 -1.61 9.53 11.81; O98 -3.87 10.21 13.52; O99 0.35 10.20 13.84; O100 -1.86 7.61 13.83; In102 -1.78 9.67 14.01; In106 -3.66 12.34 14.16; In109 0.16 12.39 14.38; O118 -1.79 11.57 14.97; F139 -1.75 10.80 18.00; H140 -1.76 11.25 17.19", "the path's end": "O78 -1.60 9.54 11.82; O98 -3.82 10.24 13.57; O99 0.35 10.25 13.86; O100 -1.88 7.55 13.74; In102 -1.74 9.60 14.05; In106 -3.77 12.37 14.09; In109 0.29 12.45 14.32; O118 -1.75 11.81 14.84; F139 -1.94 9.54 16.11; H140 -1.81 11.45 15.74"}, "run_times": ["search for the step's paths with the learned potential PET-MAD and D3(BJ) (140 atoms): 2,575 s on 16 vCPUs (AMD EPYC).", "starts for a second search with the learned potential PET-MAD and D3(BJ) (140 atoms): 325 s on 8 vCPUs (AMD EPYC).", "searches for saddles and their ends with a learned potential, and not DFT (140 atoms): 52 s on one shared H100.", "single points on a second search's paths with the learned potential PET-MAD and D3(BJ) (140 atoms): 84 s on 4 vCPUs (Intel Xeon).", "r²SCAN+rVV10 relaxation in VASP, with the learned potential PET-MAD choosing the steps, 5 runs (138 to 140 atoms): 727 to 2,399 s each on 32 vCPUs (AMD EPYC, Intel Xeon).", "r²SCAN+rVV10 single point in VASP, after a rough start in RPBE, 7 runs (138 to 140 atoms): 414 to 798 s each on 32 vCPUs (AMD EPYC, Intel Xeon).", "r²SCAN+rVV10 relaxation of a molecule in VASP, with the learned potential PET-MAD choosing the steps (2 atoms): 112 s on 8 vCPUs (AMD EPYC).", "r²SCAN+rVV10 single point of a molecule in VASP, after a rough start in RPBE (2 atoms): 94 s on 8 vCPUs (AMD EPYC).", "r²SCAN+rVV10 search for saddles and their ends in VASP, with the learned potential PET-MAD choosing the steps (140 atoms): 2,536 s on 32 vCPUs (Intel Xeon).", "search for the lowest product with the learned potential PET-MAD and D3(BJ) (140 atoms): 315 s on 16 vCPUs (AMD EPYC).", "rev-vdW-DF2 single point of a molecule in VASP, after a rough start in RPBE (2 atoms): 34 s on 8 vCPUs (AMD EPYC).", "RPBE single point of a molecule in VASP, after a rough start in RPBE (2 atoms): 20 s on 8 vCPUs (AMD EPYC).", "HSE06-D3(BJ) single point of a molecule in VASP, after a rough start in RPBE (2 atoms): 30 s on 8 vCPUs (AMD EPYC).", "rev-vdW-DF2 single point in VASP, after a rough start in RPBE, 3 runs (138 to 140 atoms): 637 to 1,015 s each on 16 vCPUs (AMD EPYC, Intel Xeon).", "RPBE single point in VASP, after a rough start in RPBE, 3 runs (138 to 140 atoms): 389 to 502 s each on 16 vCPUs (AMD EPYC).", "HSE06-D3(BJ) single point in VASP, after a rough start in RPBE, 3 runs (138 to 140 atoms): 1,754 to 2,381 s each on 32 vCPUs (AMD EPYC).", "r²SCAN+rVV10 force constants by finite differences in VASP, 3 runs (138 to 140 atoms): 9,708 to 12,140 s each on 32 vCPUs (AMD EPYC, Intel Xeon).", "r²SCAN+rVV10 force constants by finite differences in VASP (2 atoms): 263 s on 8 vCPUs (AMD EPYC)."]}